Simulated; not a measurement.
{"material": "amorphous Ge₃₁Ga₁₁Se₄₈Te₁₀", "nominal_atomic_percent": {"Ga": 11.0, "Ge": 31.0, "Se": 48.0, "Te": 10.0}, "how_its_cells_were_made": "A learned potential (a NEP) cooled 6 melts of about 100 atoms (starting temperature 1200 K) at 0.7 K/ps, under 0.3 GPa, and another, PET-MAD, annealed them. VASP, in r²SCAN+rVV10 without spin, then relaxed each glass's atoms and volume at 0 K. The melts were cooled under a load, which was chosen to bring six trial glasses near their measured densities. So fast a quench leaves more disorder than a real glass has, and the composition may really crystallise or unmix.", "cell": "Number 4 of 6. One cell's values scatter about the glass's.", "atoms_in_the_cell": {"Ga": 12, "Ge": 32, "Se": 49, "Te": 10}, "structure": {"method": "A learned potential's quench, last relaxed in r²SCAN+rVV10 by our DFT code.", "cubic_cell_side_angstrom": 14.21, "positions_angstrom": {"Ga": [[4.0, 1.39, 11.03], [0.8, 7.61, 9.03], [13.37, 10.37, 4.62], [11.38, 8.48, 7.7], [4.29, 0.48, 7.96], [4.03, 3.67, 13.65], [3.32, 6.74, 11.84], [11.12, 8.24, 11.53], [1.55, 2.9, 6.23], [4.41, 6.8, 1.43], [2.49, 9.5, 3.47], [2.92, 11.84, 1.5]], "Ge": [[2.52, 4.58, 9.3], [0.99, 5.77, 0.44], [8.23, 1.87, 12.86], [11.4, 13.59, 13.74], [12.84, 11.14, 10.91], [8.87, 7.4, 0.61], [0.36, 2.9, 2.76], [3.62, 2.69, 3.08], [9.55, 3.03, 5.88], [1.94, 10.55, 7.11], [10.3, 9.9, 3.98], [7.32, 0.5, 5.5], [8.09, 9.17, 9.39], [6.6, 13.8, 1.43], [1.47, 13.77, 10.32], [6.83, 7.01, 10.36], [10.65, 6.37, 4.8], [10.18, 5.25, 8.71], [9.78, 2.83, 2.39], [1.13, 12.93, 6.66], [5.93, 10.11, 3.61], [6.77, 8.5, 5.72], [4.21, 8.0, 8.44], [12.19, 5.68, 2.13], [9.55, 13.5, 5.45], [9.63, 12.01, 2.77], [7.69, 12.62, 8.71], [6.36, 9.97, 1.13], [9.85, 4.54, 11.94], [0.23, 13.44, 14.14], [8.15, 12.67, 12.21], [9.16, 1.56, 9.1]], "Se": [[4.81, 2.5, 9.05], [1.6, 3.69, 13.75], [7.41, 0.28, 10.48], [7.1, 10.86, 10.86], [2.01, 14.09, 1.28], [4.26, 8.68, 10.71], [2.66, 0.51, 6.16], [4.3, 10.09, 7.24], [13.11, 0.95, 13.19], [7.26, 12.34, 3.43], [8.85, 4.71, 4.38], [10.64, 1.36, 4.58], [12.18, 3.19, 1.7], [14.06, 13.57, 8.58], [5.88, 13.28, 6.79], [0.86, 10.0, 9.15], [10.55, 9.7, 9.63], [8.86, 7.97, 3.97], [6.03, 6.6, 7.99], [4.93, 5.02, 11.89], [11.26, 3.57, 7.42], [3.88, 11.52, 3.81], [12.66, 12.16, 0.94], [1.58, 1.68, 11.26], [7.55, 2.42, 7.03], [6.3, 7.73, 0.15], [3.77, 13.24, 9.88], [2.47, 6.68, 7.54], [13.81, 2.47, 4.98], [8.22, 4.66, 10.0], [7.87, 10.18, 7.15], [13.0, 6.32, 14.03], [9.51, 6.96, 7.2], [12.93, 9.33, 12.52], [2.63, 7.51, 14.09], [13.05, 6.83, 7.89], [10.64, 12.71, 11.67], [4.12, 7.73, 3.59], [8.99, 7.66, 12.36], [11.42, 10.37, 6.19], [1.11, 6.21, 10.97], [1.03, 9.03, 5.43], [12.28, 9.13, 2.89], [4.92, 1.48, 13.23], [10.01, 13.69, 7.88], [0.58, 3.64, 8.24], [4.92, 4.43, 1.6], [10.47, 2.23, 11.72], [1.21, 10.16, 1.61]], "Te": [[1.08, 11.9, 12.16], [0.61, 5.75, 3.03], [8.91, 10.43, 0.59], [6.35, 1.68, 3.28], [3.74, 3.98, 5.37], [13.91, 12.91, 4.53], [8.61, 4.44, 0.03], [4.81, 11.48, 13.92], [11.9, 5.74, 10.63], [9.32, 0.43, 0.83]]}}, "density": {"method": "The volume that VASP's r²SCAN+rVV10 gave after the learned potential's quench.", "known_error": "It was about 4% under the measured density in 32 chalcogenide glasses and films.", "g_per_cm3": 4.81}, "thermal_conductivity": {"method": "Calculated by the harmonic theory of Allen and Feldman, in r²SCAN+rVV10 without spin, by our plane-wave PAW DFT code. That relaxed the cell's atoms again at its volume, to 0.003 eV/Å, and found its force constants by perturbation theory, at 420 eV and Γ. They were interpolated to 4×4×4 wavevectors, with the long-ranged forces of the Born charges. A mode's diffusivity sums its couplings to the others by the heat flux, and we gave that sum's delta function a Gaussian's standard deviation of 0.39 meV, which is four spacings of the lower half of the modes. The modes have Bose–Einstein statistics, and the structure is frozen at every temperature. Anharmonicity, the long free paths of sound waves, any electrons' heat and a film's interfaces are left out.", "known_error": "It usually reads low, and it failed its check on changes. For about 35 chalcogenide glasses and films at room temperature, it gave a median of about 0.75 of the measured value, and 0.6 to 1.15 for eight in ten. Most bulk selenides read about 0.7, as did Ge₂Sb₂Te₅, the best-measured film, while one laboratory's films and two Te-rich glasses mostly read high. It followed the changes among bulk Ge–Ga–Se glasses, but among like tellurides it did worse than assuming none. Other temperatures are unchecked, and many such glasses soften or crystallise below 600 K.", "at_300_k_w_per_m_k": 0.195, "along_x_y_and_z_at_300_k_w_per_m_k": [0.186, 0.194, 0.204], "by_temperature_w_per_m_k": {"100 K": 0.173, "150 K": 0.186, "200 K": 0.191, "250 K": 0.193, "300 K": 0.195, "400 K": 0.196, "500 K": 0.197, "600 K": 0.197}}, "dielectric_response": {"method": "Perturbation theory in r²SCAN+rVV10 by our DFT code, on one shifted k-point, with the ions' part from the harmonic modes at Γ. One soft mode can dominate that part in a cell.", "known_error": "These weren't checked against measurements, and defect levels in a quenched cell's gap can inflate them. In 99 chalcogenide cells the electronic constant was a median 6% above that of a method in VASP, and the static one 9%. In this cell, the program warned that the k-points may be too few for this response.", "electronic_dielectric_constant": 10.6, "static_dielectric_constant": 26.6, "mean_born_charges_e": {"Ga": 2.55, "Ge": 2.42, "Se": -1.89, "Te": -1.54}}, "run_times": ["r²SCAN+rVV10 relaxation, perturbation theory with a field and Allen–Feldman sums in our DFT code (103 atoms): 3,555 s on 16 vCPUs (AMD EPYC)."]}